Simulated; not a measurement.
{"formula": "ZrS2", "space_group": "R-3m", "property": "point defect", "of": {"defect": "Al on Zr's site"}, "method": {"name": "DD-RSH-CAM supercell at one k-point, with the atoms held where r²SCAN+rVV10 left them after a search in PBEsol, and corrected for its size", "program": "VASP 6.6.1, with our DFT code for the band gap and the permittivities, and pydefect 0.10.1 for the correction", "known_error": "Four deep acceptors' levels were 0.4 to 1.2 eV deeper than measured."}, "notes": ["Charges from +1 to −1 were calculated, in a supercell of 48 atoms whose images lie 9.7 Å apart. There, at one mean-value k-point, away from Γ, VASP relaxed nine defect structures with PBEsol, and then, with r²SCAN+rVV10, the best at each charge that the defect held. A relaxation stops, often at its first step in the second functional, once it is predicted to gain under 4 meV more in the first or 8 meV in the second, and that gain is counted. One that runs out of steps may have up to 50 meV left. The size correction (after Kumagai and Oba) uses a static permittivity of 6 to 43 by axis.", "VASP then ran DD-RSH-CAM on three of the defect's structures and on the perfect cell, with the atoms held. Those are the states that were stable in r²SCAN or might become so, and the hybrid hasn't tested any other charge. The valence-band top is the perfect cell's highest level, moved by r²SCAN's step from its k-point to the true top, and the gap of 1.8 eV is DD-RSH-CAM's by our DFT code. DD-RSH-CAM's share of exact exchange falls from 100% at short range to 13% at long range, which is the inverse of the crystal's electronic permittivity, and is half way between at 0.4 Å. Where a band edge is made of d levels whose shell isn't full, DD-RSH-CAM's gap can be far too wide: by 1 to 3 eV in the monoxides from MnO to NiO (Liu et al., 2020, J. Phys.: Condens. Matter 32, 015502). In our tests it is 0.7 eV too wide in TiO₂, whose shell is empty, and in LiCoO₂, whose cobalt has no moment, it is 6.5 eV where HSE06 gives 4.2.", "This Al has no valence electron left to give once the defect's charge is −1, so at +1 the further holes are on the host's atoms. Only the nearest neighbours are listed, so longer bonds may be left out.", "The remaining notes are on the crystal's structure and ground state.", "The gap in r²SCAN+rVV10 is typically 20 to 30% too narrow, by our tests."], "values": {"host_band_gap_eV": 1.82, "stable_charges": [1, -1], "transition_levels": [{"charges": "+1/-1", "above_valence_band_eV": 0.55, "below_conduction_band_eV": 1.27}]}, "structure": {"cell": {"a": 3.676, "c": 35.553}, "sites": [["Zr", "6c", 0, 0, 0.0824], ["S", "6c", 0, 0, 0.2104], ["S", "6c", 0, 0, 0.3752]], "relaxed_in": "r²SCAN+rVV10", "starting_structure": "a calculated one from the Alexandria database"}, "ground_state": {"method": "r²SCAN+rVV10", "program": "our DFT code", "energy_above_hull_meV_per_atom": 0, "magnetic_order": "none"}, "notes_on_the_results": {"notes": ["As the Fermi level rises through the gap, the defect's charge goes from +1 to −1. (+1/−1) lies 0.55 eV above the valence-band top and 1.27 eV below the conduction-band bottom. It takes more than one electron at once (negative U), and there the charge 0 lies 0.22 eV higher.", "Counting from the valence-band top, the study from r²SCAN+rVV10's energies, in HSE06's gap of 1.6 eV, has (+1/−1) at 0.29 eV. That puts (+1/−1) 1.34 eV below HSE06's conduction-band bottom.", "At a charge of −1, it has 6 S at 2.45 to 2.48 Å, where Zr had 6 S at 2.57 Å. At a charge of +1, it has 6 S at 2.27 to 2.58 Å, where Zr had 6 S at 2.57 Å, and lies 0.5 Å off the site, and 2 S atoms have moved 0.7 Å towards the defect's site, and two S have formed a bond of 2.20 Å."]}, "run_times": {"this_property": ["Our DFT code, r²SCAN DFPT permittivity and Born charges with their ground state (6 atoms, 121 k-points, 392-point k-mesh for the density and further k-points of its own for the field's response): 46 s on 4 vCPUs (AMD EPYC).", "Our DFT code, RPA@r²SCAN dielectric matrix at one q-point with its ground state (6 atoms, 16 k-points, 1,245 empty bands, 150 eV screening cutoff): 23 s on 16 vCPUs (Intel Xeon).", "Our DFT code, DD-RSH-CAM single point (6 atoms, 121 k-points): 36 s on 16 vCPUs (Intel Xeon).", "Our DFT code, DD-RSH-CAM's screened stand-in single point with band energies, 2 runs (6 atoms, 121 k-points): 60 s (bands at 2 k-points) and 61 s (bands at 1 k-point) on 16 vCPUs (Intel Xeon).", "Our DFT code, r²SCAN single point, 2 runs (6 atoms): 6 s (100 k-points) and 7 s (338 k-points) on 4 vCPUs (AMD EPYC).", "Our DFT code, r²SCAN single point with band energies, 3 runs (6 atoms, 100 k-points): from 5 s (bands at 8 k-points) to 9 s (bands at 61 k-points) on 4 vCPUs (AMD EPYC), summing to 20 s.", "Our DFT code, HSE06 single point with band energies, 2 runs (6 atoms, 121 k-points): 61 s (bands at 1 k-point) and 64 s (bands at 2 k-points) on 16 vCPUs (Intel Xeon).", "Our DFT code, r²SCAN single point with band energies (6 atoms, 128 k-points, bands at 4 k-points): 9 s on 4 vCPUs (Intel Xeon).", "Our DFT code, r²SCAN DFPT Γ-point phonons, permittivity and Born charges with their ground state (6 atoms, 121 k-points, 392-point k-mesh for the density and further k-points of its own for the field's response): 33 s on 16 vCPUs (Intel Xeon).", "pydefect, finite-size charge corrections, 17 runs: 2 to 4 s each on 4 vCPUs (Intel Xeon), summing to 41 s.", "Its runs, timed or not, include those on the perfect crystal, and the semilocal search for the defect's structures."]}}